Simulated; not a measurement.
{"formula": "RbCuInBr6", "space_group": "P1", "property": "relaxed structure and formation energy", "method": {"name": "r²SCAN+U+rVV10 (U = 3 eV on Cu)", "program": "dft", "known_error": "On oxides, oxysalts and halides of mono- and divalent Cu in our tests, each left out of the fit of its elements' energies, it missed measured formation enthalpies by 0.02 eV per atom on average. Its competing phases and elements may have used any of our builds. Put on one zero, their energies agreed within 0.13 meV per atom in nine of ten, but about one magnetic run in fifty ended in another state."}, "notes": ["The hull is built from a list of measured and predicted phases of these elements, in the same method. Most of those were relaxed by a learned potential and then loosely by DFT, which in a few left the potential's cell as it was.", "The energies of the metals with a U, and of O₂, F₂ and Cl₂, each have a shift that is fitted to measured formation enthalpies.", "A label such as Br1 counts that element's sites, in the structure's order.", "The formation energy is relative to bcc Rb, Cu's fitted energy, fcc In and solid Br₂.", "Our list of phases has no other structure of this formula, so none was compared.", "Its gap is called direct or indirect in the zone of the magnetic cell, which is twice as large as the crystal's primitive cell and folds its bands.", "In our tests on five chlorides and bromides, the gap in r²SCAN with a U was up to 1.5 eV too narrow.", "r²SCAN+U+rVV10 can choose the wrong magnetic order, or give one to a crystal that really has none."], "caution": "Some of these results are doubtful; see the notes after them.", "structure": {"cell": {"a": 6.63, "b": 6.685, "c": 7.085, "alpha": 94.12, "beta": 98.26, "gamma": 109.92}, "sites": [["Rb", "1a", 0, 0, 0], ["Cu", "1a", 0.2085, 0.6832, 0.5558], ["In", "1a", 0.5902, 0.3712, 0.4927], ["Br", "1a", 0.2704, 0.4687, 0.2857], ["Br", "1a", 0.336, 0.0679, 0.6811], ["Br", "1a", 0.5157, 0.6439, 0.7632], ["Br", "1a", 0.5731, 0.0867, 0.2218], ["Br", "1a", 0.8834, 0.7103, 0.366], ["Br", "1a", 0.9445, 0.4176, 0.7475]], "relaxed_in": "r²SCAN+U+rVV10 (U = 3 eV on Cu)", "before_relaxation": {"source": "a calculated one from the Alexandria database", "space_group": "P1", "cell": {"a": 6.767, "b": 6.906, "c": 7.637, "alpha": 92.41, "beta": 95.91, "gamma": 112.93}, "sites": [["Rb", "1a", 0, 0, 0], ["Cu", "1a", 0.2582, 0.6653, 0.5284], ["In", "1a", 0.6219, 0.3397, 0.4903], ["Br", "1a", 0.312, 0.4352, 0.2976], ["Br", "1a", 0.3473, 0.0228, 0.675], ["Br", "1a", 0.5513, 0.624, 0.7219], ["Br", "1a", 0.5849, 0.0598, 0.2365], ["Br", "1a", 0.9383, 0.6702, 0.3451], ["Br", "1a", 0.9598, 0.3841, 0.7224]]}}, "values": {"formation_energy_eV_per_atom": -1.014, "energy_above_hull_meV_per_atom": 49, "band_gap_eV": 0.97, "gap_is_direct": false, "least_direct_gap_eV": 1.06, "density_g_per_cm3": 4.26, "volume_Å3_per_atom": 32.19, "magnetic_order": "antiferromagnetic", "kind_of_order_is_decided_in_this_method": true, "net_moment_μB_per_formula_unit": 0.0, "dimensions_of_bonding": 3, "is_polar": true, "nearest_neighbours_Å": {"Cu–Br": 2.44, "In–Br": 2.56, "Rb–Br": 3.34}, "neighbours": {"Rb": "8 Br at 3.34 to 4.04 Å [1 more Br at 4.61 Å]", "Cu": "5 Br (2 at 2.44, 2 at 2.47 and 1 at 2.64 Å) [CuBr₅ trigonal bipyramid]", "In": "6 Br at 2.56 to 2.76 Å [InBr₆ octahedron, angles 79 to 105°]", "Br1, Br2, Br3 and Br5": "1 Cu at 2.44 to 2.47 Å, 1 In at 2.69 to 2.76 Å (Cu–Br–In 95 to 121°) and 1 Rb at 3.34 to 3.39 Å", "Br4": "1 In at 2.56 Å and 2 Rb at 3.62 and 3.73 Å", "Br6": "1 Cu at 2.64 Å, 1 In at 2.66 Å (Cu–Br–In 93°) and 2 Rb at 3.52 and 4.04 Å"}, "shortest_distances_of_other_pairs_Å": {"Cu–In": 3.84}, "lowest_mixture_of_other_formulas": [{"formula": "Rb3In2Br9", "space_group": "P6_3/mmc", "share_of_atoms": 0.518, "formation_energy_eV_per_atom": -1.471, "structure_is_from": "Alexandria"}, {"formula": "CuBr2", "space_group": "C2/m", "share_of_atoms": 0.333, "formation_energy_eV_per_atom": -0.451, "structure_is_from": "the Materials Project"}, {"formula": "InBr3", "space_group": "C2/m", "share_of_atoms": 0.148, "formation_energy_eV_per_atom": -1.007, "structure_is_from": "the Materials Project"}], "energy_above_that_mixture_meV_per_atom": 49}, "notes_on_the_results": {"notes": ["DFT reaches this structure both by itself and after a learned potential has taken the relaxation's first steps. No distortion of lower symmetry was looked for, except any that an order of spins or orbitals brings, so the crystal may be unstable against one.", "The crystal's relaxation moved far from the starting structure.", "Through its 5 Br, Cu shares edges with 2 In, and a corner with 1 In. Through its 6 Br, In shares edges with 2 Cu, and a corner with 1 Cu. That count leaves out Rb.", "Occupations of the d shells' natural orbitals, out of 1 for each spin, with U = 3 eV on Cu: Cu, majority 1.00 × 5 and minority 1.00 × 4, 0.56.", "The electrons with a U may settle in several states, and this is the lowest that a search found in this cell."]}, "run_times": {"relaxation_and_ground_state": ["The learned potential PET-MAD, first guess at the structure, which DFT may not use (9 atoms): 13 s on 4 vCPUs (Intel Xeon).", "r²SCAN+U+rVV10 single point, 28 runs (spin-polarised): from 6 s (9 atoms, 40 k-points) to 52 s (9 atoms, 144 k-points) on 16 vCPUs, summing to 9.1 min.", "r²SCAN+U+rVV10 single point (9 atoms, 48 k-points, light settings): 14 s on 4 vCPUs (Intel Xeon).", "r²SCAN+U+rVV10 search for the lowest filling of the orbitals, 3 runs (spin-polarised, light settings): from 46 s (18 atoms, 4 k-points) to 52 s (9 atoms, 8 k-points) on 4 vCPUs (Intel Xeon), summing to 2.5 min.", "r²SCAN+U+rVV10 relaxation, 5 runs (9 atoms, spin-polarised): from 22 s (36 k-points, 6 steps) to 2.5 min (64 k-points, 13 steps) on 16 vCPUs (Intel Xeon), summing to 5.0 min.", "r²SCAN+U+rVV10 single point with band energies, 2 runs (18 atoms, 72 k-points, spin-polarised): 70 s (bands at 29 k-points) and 2.3 min (bands at 144 k-points) on 16 vCPUs (Intel Xeon).", "Together these used 4.9 vCPU-hours."]}}